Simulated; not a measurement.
{"formula": "Rb3CrCl7", "space_group": "P4/mbm", "property": "magnetic ground state among collinear orders", "method": {"name": "r²SCAN+U+rVV10 (U = 1 eV on Cr)", "program": "dft", "known_error": "On oxides and halides with a U in our tests, it told rightly whether a magnet has a net moment or is an antiferromagnet in 158 of 184, missed measured ordered moments by 0.3 μB on average, and gave an order to 10 of 11 that really have none. Its competing phases and elements may have used any of our builds. Put on one zero, their energies agreed within 0.13 meV per atom in nine of ten, but about one magnetic run in fifty ended in another state."}, "notes": ["The moments are spins alone, and a site's is that within a sphere whose radius is about 0.4 of its atom's shortest bond.", "A label such as Cl1 counts that element's sites, in the structure's order.", "The polarisation is averaged over about 0.1 eV."], "caution": "Some of these results are doubtful; see the notes after them.", "values": {"magnetic_order": "ferromagnetic", "kind_of_order_is_decided_in_this_method": true, "net_moment_μB_per_formula_unit": 2.0, "magnetisation_T": 0.075, "site_moments_μB": {"Cr": 2.43, "Cl1": -0.07, "Cl2": -0.07, "Cl3": -0.1}, "spin_polarisation_at_fermi_level_percent": 92, "whole_band_gap_of_the_insulating_spin_eV": 3.33, "list_of_orders": [{"order": "parallel spins", "energy_meV_per_magnetic_atom": 0}, {"order": "spins opposed in none of the Cr–Cr pairs at 6.75 Å and half at 6.77 Å", "energy_meV_per_magnetic_atom": 4.3}, {"order": "spins opposed in none of the Cr–Cr pairs at 6.75 Å and all at 6.77 Å", "energy_meV_per_magnetic_atom": 9.9}, {"order": "spins opposed in half of the Cr–Cr pairs at 6.75 Å and none at 6.77 Å", "energy_meV_per_magnetic_atom": 17.3}, {"order": "spins opposed in all of the Cr–Cr pairs at 6.75 Å and all at 6.77 Å", "energy_meV_per_magnetic_atom": 29}]}, "structure": {"cell": {"a": 9.571, "c": 6.75}, "sites": [["Rb", "2a", 0, 0, 0], ["Rb", "4h", 0.1771, 0.6771, 0.5], ["Cr", "2d", 0, 0.5, 0], ["Cl", "2b", 0, 0, 0.5], ["Cl", "4g", 0.1718, 0.6718, 0], ["Cl", "8k", 0.3804, 0.8804, 0.2431]], "relaxed_in": "r²SCAN+U+rVV10 (U = 1 eV on Cr)", "starting_structure": "a calculated one from the Alexandria database"}, "ground_state": {"method": "r²SCAN+U+rVV10", "program": "dft", "energy_above_hull_meV_per_atom": 80}, "notes_on_the_results": {"notes": ["By their coarse meshes of k-points, the list's energies can be several meV off.", "This is the lowest state found from eight collinear starts. The list's distances and energies, per Cr, are from rougher runs with fewer k-points, on the structure relaxed from parallel spins. With the two compared states relaxed and with the full k-points, the best other state lies 6.2 meV per Cr higher. The list leaves out further states, from +29 up.", "The electrons with a U may settle in several states, and this is the lowest that a search found in this cell.", "The ground state's Fermi level lies about 0.2 eV below a gap of about 2.3 eV, with 2 holes between them for every 22 atoms. It is a half-metal, with its gap in the minority spin. The polarisation's average reaches an edge of that gap, so the polarisation isn't a half-metal's 100% in the other spin, and the crystal may only be near one.", "The crystal comes out as a metal with its U, which suits insulators: a U favours moments, and an order of charges or orbitals that would open a gap can be missed."]}}